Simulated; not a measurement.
{"step": "SiBr2I* → SiBr2* + I*", "face": "Mo₅Si₃(110)", "about": "Part of a network of reactions for the thermal atomic layer deposition of Mo5Si3 on itself. The slab was cut from the crystal at rev-vdW-DF2's lattice (a = 9.661, c = 4.905 Å), and is 6.8 Å thick, with its lowest 39% of atoms held and Si outermost. In rev-vdW-DF2 it had the lowest surface energy of 18 endings of 3 low-index faces that aren't polar, each in its smallest cell, at chemical potentials midway between those of the film's equilibria with its two neighbouring solids. In rev-vdW-DF2's tests of this slab with Cl, CO and an adatom, a finer k-mesh than the energies' moved an energy of adsorption by up to 0.01 eV (0.7%), a wider cell (where the site was the same) by 0.010 eV (0.5%), and more held layers by 0.11 eV (5.8%), where the percentages are of those energies' mean size.", "method": "Plane-wave PAW DFT in our DFT code. rev-vdW-DF2 made the structures and vibrations, from starts that learned potentials proposed, and r²SCAN+rVV10, optB88-vdW and RPBE are single points on those structures. optB88-vdW is close kin to rev-vdW-DF2, so their agreement shows little, and RPBE has no dispersion, so it binds large fragments too weakly. A star marks what is adsorbed. Each fragment is alone in its cell on a clean face, where a film that grows is crowded and rough. Energies are electronic, with no zero-point energy unless they say so. The slab is Mo30Si24, with its lowest 21 atoms held, in a cell of 1.01 nm² by 22.5 Å, with a dipole correction. Its k-mesh is 2×2 shifted for structures and 3×3 for energies, which are extrapolated from a Gaussian smearing of 0.2 eV. Each energy had a search for lower electronic states. rev-vdW-DF2's also tested for a magnet, and the other methods have spin only where it found one. Wavenumbers are with the slab held still, so by the reduced mass the stretch of a bond to one of its atoms is too low, by up to about half where that atom is much the lighter. Reactants and products are each at their lowest found, and apart, from runs that aren't among those timed here. Atoms count as bonded within 1.22 times the sum of their covalent radii plus 0.1 Å, and hollows of different stacking aren't told apart.", "search": "The learned potential PET-MAD began 18 scans and 40 guesses with the bonds half made, and refined the lowest, which it also tried at 24 other places. Another learned potential climbed from 32 copies of the lowest tops. DFT tried 4 of the lowest paths, and a lower one may exist. Moves between sites and conformers are taken to be faster than the step. One calculator jumped between all these structures, which is the likely cause of any warning on its trajectory's energy.", "known_errors": ["Against 15 barriers of small molecules on Ru, Rh, Ir and NiAl, derived from measurements (three are those of functionals that match molecular beams, one of them RPBE), the mean absolute error was 0.41 eV (46% of the mean size) in rev-vdW-DF2, 0.50 (55%) in r²SCAN+rVV10, 0.35 (39%) in optB88-vdW and 0.16 (18%) in RPBE. On average rev-vdW-DF2 put the 7 from the gas 0.56 eV (77%) too low, the 5 splittings on the surface 0.29 eV (31%) too low and the 3 recombinations 0.28 eV (22%) too high. In rev-vdW-DF2, 29 differences between them of over 0.2 eV (0.87 on average) were 58% off, and 86% had the right sign. So rev-vdW-DF2 missed our pass mark (0.2 eV and 25%, with differences under 50% off and 85% right in sign). RPBE met it. Trends between faces are barely tested. No measured case had a halogen, a precursor or a large ligand, or was on Mo or a silicide.", "A random 162 steps were searched again on PET-MAD alone, about three times as hard and from another seed. In rev-vdW-DF2 its top was over 0.1 eV lower (about 14% of a typical barrier) in 24, and that much higher in 11. Only 10 of the lower ones were converged saddles that lead to the products, and those were at most 0.5 eV lower.", "As a test of the program alone, VASP made r²SCAN+rVV10 single points on the same structures for 1099 steps of smaller fragments without spin. Its barriers differed from our DFT code's by a mean 0.004 eV (0.6% of their mean size), and by at most 0.03."], "outcome": "The top is a saddle that was converged on DFT's forces, with a negative curvature along its mode. DFT relaxations from its two sides gave the structures before and after it. Those could stop at 0.05 eV/Å, so either may be a shelf and no true minimum.", "top_above_the_reactants_eV": {"rev-vdW-DF2": 0.14, "r²SCAN+rVV10": 0.19, "optB88-vdW": 0.16, "RPBE": 0.13, "range": "0.06 eV, 39% of their mean size (0.05 eV without RPBE)"}, "reaction_energy_eV": {"rev-vdW-DF2": -1.03, "r²SCAN+rVV10": -1.27, "optB88-vdW": -1.09, "RPBE": -1.45, "range": "0.42 eV, 35% of their mean size (0.24 eV without RPBE)", "signs": "agree"}, "rates": {"about": "By transition-state theory, at kT/h over the highest in free energy of the top and the two sides, with no tunnelling, diffusion or count of equivalent paths. Where two fragments meet, a constant is per site, and is to be multiplied by both coverages. The adsorbate's atoms vibrate harmonically on a rigid slab, with imaginary modes and those under 50 cm⁻¹ raised to that, which understates the entropy of what is loosely bound.", "°C": [200, 300, 400], "forward": {"rev-vdW-DF2_zero_point_change_to_the_top_eV": -0.01, "rev-vdW-DF2_prefactor_over_the_top_at_300_°C_per_s": "4.5e+12", "log10_rate_constant_per_s": {"rev-vdW-DF2": [11.2, 11.5, 11.7], "r²SCAN+rVV10": [10.8, 11.1, 11.3], "optB88-vdW": [11.1, 11.4, 11.6], "RPBE": [11.4, 11.6, 11.8], "range": [0.6, 0.5, 0.5], "range_without_RPBE": [0.4, 0.4, 0.4]}}, "backward": {"rev-vdW-DF2_zero_point_change_to_the_top_eV": -0.03, "rev-vdW-DF2_prefactor_over_the_top_at_300_°C_per_s": "2.9e+12", "log10_rate_constant_per_s": {"rev-vdW-DF2": [0.2, 2.4, 3.9], "r²SCAN+rVV10": [-2.8, -0.1, 1.8], "optB88-vdW": [-0.5, 1.8, 3.4], "RPBE": [-4.1, -1.2, 0.9], "range": [4.3, 3.6, 3.0], "range_without_RPBE": [3.0, 2.5, 2.1]}}}, "in_rev-vdW-DF2": {"apart": {"SiBr2I*": "Si to 1 Si; Br to 2 Mo; I to 2 Mo", "SiBr2*": "Si to 2 Mo", "I*": "I to 2 Mo"}, "along_the_path": {"before": {"eV_against_the_top_on_the_structures_mesh": -0.12, "parting_Si2–I4_Å": 2.91, "bonded": "Si to 1 Si; Br to 2 Mo; I to 2 Mo"}, "top": {"eV_against_the_top_on_the_structures_mesh": 0.0, "parting_Si2–I4_Å": 3.19, "bonded": "Si to 1 Si; Br to 2 Mo; I to 2 Mo"}, "after": {"eV_against_the_top_on_the_structures_mesh": -0.77, "parting_Si2–I4_Å": 3.63, "bonded": "Si to 3 Mo and 3 Si; Br to 2 Mo; I to 2 Mo and 1 Si"}}, "at_the_top": {"bonds_to_the_slab_Å": {"Si2–Si(s)": [2.44], "Br3–Mo(s)": [2.63, 2.66], "I4–Mo(s)": [2.81, 2.84]}, "own_bonds_Å": {"Br1–Si2": 2.4}, "bader_charge_e": -0.71, "bader_charges_e": {"Br1": -0.58, "Si2": 0.61, "Br3": -0.45, "I4": -0.29}, "work_function_eV": {"clean": 4.92, "with_it": 4.99}, "d_band_centre_of_the_bonded_atoms_when_clean_eV": -0.32, "largest_move_of_a_slab_atom_Å": 0.18, "wavenumbers_cm-1": "51i 27 39 64 79 86 99 113 124 166 230 254", "structure_Å": "Br1 0.00 0.00 2.70; Si2 1.33 1.51 1.38; Br3 2.95 -1.05 1.29; I4 -1.46 3.05 1.47; Si(s) 0.75 0.94 -0.92; Mo(s) 3.49 0.25 -0.93; Mo(s) 1.67 -1.75 -0.93; Mo(s) -0.11 3.61 -0.92; Mo(s) -1.99 1.63 -0.93"}}, "notes": ["Past the top further bonds part, to give SiBr* + Br* + I*, so the path doesn't end at the equation's products, and any backward rate follows only from detailed balance."], "run_times": ["a search for a fragment's poses with the learned potential PET-MAD (58 atoms): 375 s on 16 vCPUs (AMD EPYC).", "a search for a step's saddles with the learned potential PET-MAD (58 atoms): 287 s on 16 vCPUs (Intel Xeon).", "rev-vdW-DF2 search for a saddle and its ends in our DFT code, with the learned potential PET-MAD choosing the steps, 2 runs (58 atoms): 435 to 498 s each on 16 vCPUs (Intel Xeon).", "rev-vdW-DF2 relaxation of a slab in our DFT code (54 atoms): 20 s on 16 vCPUs (AMD EPYC).", "rev-vdW-DF2 single point on a slab in our DFT code, with a search for lower electronic states, 3 runs (54 to 58 atoms): 14 to 157 s each on 16 vCPUs (AMD EPYC, Intel Xeon).", "r²SCAN+rVV10 single point on a slab in our DFT code, with a search for lower electronic states, 2 runs (54 to 58 atoms): 105 to 161 s each on 16 vCPUs (Intel Xeon).", "optB88-vdW single point on a slab in our DFT code, with a search for lower electronic states, 2 runs (54 to 58 atoms): 19 to 41 s each on 16 vCPUs (AMD EPYC, Intel Xeon).", "RPBE single point on a slab in our DFT code, with a search for lower electronic states, 2 runs (54 to 58 atoms): 16 to 25 s each on 16 vCPUs (AMD EPYC, Intel Xeon).", "searches for saddles and their ends with a learned potential, and not DFT (58 atoms): 21 s on one shared H100.", "rev-vdW-DF2 force constants of an adsorbate by finite differences in our DFT code (58 atoms): 172 s on 16 vCPUs (AMD EPYC)."]}